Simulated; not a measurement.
{"formula": "V2WPt8", "space_group": "C2/m", "property": "relaxed structure and formation energy", "method": {"name": "r²SCAN", "program": "our DFT code", "known_error": "On magnetic metals in our tests, it missed measured formation enthalpies by 0.08 eV per atom and volumes by 2% on average. Its competing phases and elements may have used any of our builds. Put on one zero, their energies agreed within 0.13 meV per atom in nine of ten, but about one magnetic run in fifty ended in another state."}, "notes": ["A learned potential took the relaxation's first steps, and DFT finished it. No distortion of lower symmetry was looked for, except any that an order of spins or orbitals brings, so the crystal may be unstable against one.", "The values with spin–orbit coupling rest on a further run, with no atom moved and the spins started along c. All the others leave it out. In our tests on six compounds, our DFT code and VASP differed by 0.01 eV per atom on average in the coupling's effect on the formation energy.", "The hull is built from a list of measured and predicted phases of these elements, in the same method. Most of those were relaxed by a learned potential and then loosely by DFT, which in a few left the potential's cell as it was.", "In our tests the cohesive energies of 22 transition metals missed by 0.4 eV per atom on average, and a compound carries its elements' errors in proportion.", "The states at the Fermi level are averaged over about 0.1 eV.", "A label such as Pt1 counts that element's sites, in the structure's order.", "The formation energy is relative to bcc V, bcc W and fcc Pt.", "Our list of phases has no other structure of this formula, so none was compared.", "r²SCAN can give a metal moments that are too large, or that the real one lacks, and can choose the wrong order."], "structure": {"cell": {"a": 14.082, "b": 3.906, "c": 6.227, "beta": 106.5}, "sites": [["V", "4i", 0.2796, 0, 0.3608], ["W", "2a", 0, 0, 0], ["Pt", "4i", 0.1009, 0, 0.4484], ["Pt", "4i", 0.1813, 0, 0.9143], ["Pt", "4i", 0.3614, 0, 0.8114], ["Pt", "4i", 0.4549, 0, 0.2679]], "relaxed_in": "r²SCAN", "before_relaxation": {"source": "a calculated one from the Alexandria database", "space_group": "C2/m", "cell": {"a": 14.155, "b": 3.935, "c": 6.277, "beta": 106.94}, "sites": [["V", "4i", 0.2807, 0, 0.3576], ["W", "2a", 0, 0, 0], ["Pt", "4i", 0.1029, 0, 0.4499], ["Pt", "4i", 0.1814, 0, 0.9126], ["Pt", "4i", 0.3602, 0, 0.8074], ["Pt", "4i", 0.4554, 0, 0.2671]]}}, "values": {"formation_energy_eV_per_atom": -0.433, "energy_above_hull_meV_per_atom": 42, "cohesive_energy_eV_per_atom": 6.14, "band_gap_eV": 0.0, "states_at_fermi_level_per_eV_per_atom": 0.68, "unenhanced_sommerfeld_coefficient_mJ_per_K2_per_mol_of_atoms": 1.6, "density_g_per_cm3": 18.67, "volume_Å3_per_atom": 14.93, "magnetic_order": "antiferromagnetic", "kind_of_order_is_decided_in_this_method": true, "net_moment_μB_per_formula_unit": 0.0, "formation_energy_with_spin_orbit_eV_per_atom": -0.416, "band_gap_with_spin_orbit_eV": 0.0, "states_at_fermi_level_with_spin_orbit_per_eV_per_atom": 0.71, "dimensions_of_bonding": 3, "is_polar": false, "nearest_neighbours_Å": {"V–Pt": 2.63, "Pt–Pt": 2.68, "W–Pt": 2.75}, "neighbours": {"V": "10 Pt at 2.63 to 2.77 Å and 2 V at 2.89 Å [cuboctahedron]", "W": "12 Pt (4 at 2.75, 4 at 2.76 and 4 at 2.77 Å) [cuboctahedron]", "Pt1": "3 V (2 at 2.63 and 1 at 2.72 Å), 8 Pt at 2.68 to 3.09 Å and 1 W at 2.75 Å [cuboctahedron]", "Pt2": "3 V (1 at 2.73 and 2 at 2.75 Å), 8 Pt at 2.74 to 2.80 Å and 1 W at 2.75 Å [cuboctahedron]", "Pt3": "7 Pt (2 at 2.68, 4 at 2.77 and 1 at 2.79 Å), 3 V (1 at 2.71 and 2 at 2.77 Å) and 2 W at 2.77 Å [cuboctahedron]", "Pt4": "1 V at 2.69 Å, 9 Pt at 2.75 to 2.89 Å and 2 W at 2.76 Å [cuboctahedron]"}, "shortest_distances_of_other_pairs_Å": {"W–W": 3.91, "V–W": 3.94}, "lowest_mixture_of_other_formulas": [{"formula": "VPt3", "space_group": "Pm-3m", "share_of_atoms": 0.727, "formation_energy_eV_per_atom": -0.524, "structure_is_from": "the Materials Project"}, {"formula": "WPt2", "space_group": "Immm", "share_of_atoms": 0.273, "formation_energy_eV_per_atom": -0.348, "structure_is_from": "the Materials Project"}], "energy_above_that_mixture_meV_per_atom": 42}, "run_times": {"relaxation_and_ground_state": ["The learned potential PET-OMat, first guess at the structure, which DFT may not use (11 atoms): 7 s on 4 vCPUs (AMD EPYC).", "Our DFT code, r²SCAN single point (11 atoms, 72 k-points, spin-polarised): 35 s on 4 vCPUs (Intel Xeon).", "Our DFT code, r²SCAN single point, 21 runs: from 5 s (11 atoms, 336 k-points, light settings) to 1.7 min (44 atoms, 96 k-points, spin-polarised, light settings) on 16 vCPUs, summing to 13 min.", "Our DFT code, r²SCAN relaxation (11 atoms, 240 k-points, spin-polarised, 6 steps): 57 s on 16 vCPUs (Intel Xeon).", "Our DFT code, r²SCAN single point with band energies (22 atoms, 294 k-points, bands at 218 k-points, spin-polarised): 95 s on 16 vCPUs (AMD EPYC).", "Our DFT code, r²SCAN single point with density of states (22 atoms, 70 k-points, 560-point k-mesh for the density of states, spin-polarised): 44 s on 16 vCPUs (AMD EPYC).", "Our DFT code, r²SCAN+SOC single point with density of states (22 atoms, 70 k-points, 560-point k-mesh for the density of states): 3.0 min on 16 vCPUs (AMD EPYC).", "Together these used 5.2 vCPU-hours."]}}